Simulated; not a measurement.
{"formula": "Ba6SrZr(BO3)6", "space_group": "R-3", "property": "point defect", "of": {"defect": "interstitial H"}, "method": {"name": "r²SCAN supercell at one k-point, searched from several starting structures in PBEsol, corrected for its size, and set against HSE06's band edges", "program": "VASP 6.6.1, with our DFT code for the band edges and the permittivity, and pydefect 0.10.1 for the correction", "known_error": "Hydrogen's levels were 0.07 eV from measured ones on average in eight semiconductors, though in wide gaps it came out deep where a shallow state is also seen; formation energies were 0.5 eV off for Schottky and Frenkel pairs, nearly all in halides, and a like calculation of neutral oxygen vacancies was 0.8 eV off."}, "notes": ["Charges from +1 to −1 were calculated, in a supercell of 64 atoms whose images lie 9.9 Å apart. There, at one mean-value k-point, away from Γ, VASP relaxed eleven defect structures with PBEsol, and then, with r²SCAN, the best at each charge that the defect held. A relaxation stops, often at its first step in the second functional, once it is predicted to gain under 4 meV more in the first or 8 meV in the second, and that gain is counted. One that runs out of steps may have up to 50 meV left. The size correction (after Kumagai and Oba) uses a static permittivity of 11.6 to 12.1 by axis.", "Only its likeliest places were calculated, so a lower one may have been missed. Only the nearest neighbours are listed, so longer bonds may be left out. HSE06 often makes so wide a gap too narrow, by a few tenths of an eV or, in the widest, by over 2 eV, so levels may lie further from one edge or both than is given, and one just inside the true gap may be missed. The edges' error also passes into the formation energies of charged states, and of those with a shallow or localised carrier.", "The remaining notes are on the crystal's structure and ground state.", "The gap in r²SCAN is typically 20 to 30% too narrow, by our tests."], "values": {"host_band_gap_eV": 5.88, "stable_charges": [1, -1], "transition_levels": [{"charges": "+1/-1", "above_valence_band_eV": 3.44, "below_conduction_band_eV": 2.43}], "formation_energy_with_fermi_level_at_valence_band_top_eV": {"+1": -1.52, "-1": 5.36}, "formation_energy_with_fermi_level_in_mid_gap_eV": 1.42, "growth_for_these_energies": {"favours_the_defect": "most", "chemical_potentials_from_elements_at_0_K_eV": {"H": -0.71}, "in_equilibrium_with": ["H₂ gas at 1000 K and 1 bar"]}}, "structure": {"cell": {"a": 12.982, "c": 9.627}, "sites": [["Ba", "18f", 0.0371, 0.4678, 0.3092], ["Sr", "3a", 0, 0, 0], ["Zr", "3b", 0, 0, 0.5], ["B", "18f", 0.0596, 0.1925, 0.2433], ["O", "18f", 0.0092, 0.2575, 0.1995], ["O", "18f", 0.0377, 0.8692, 0.1605], ["O", "18f", 0.0423, 0.1517, 0.3822]], "relaxed_in": "r²SCAN", "starting_structure": "a calculated one from the Materials Cloud three-dimensional crystals database, as copied in the data set Massive Atomic Diversity"}, "ground_state": {"method": "r²SCAN", "program": "our DFT code", "energy_above_hull_meV_per_atom": 0, "magnetic_order": "none"}, "notes_on_the_results": {"notes": ["Aligned by the mean electrostatic potential, HSE06's valence-band top lies 0.82 eV below r²SCAN's, and its conduction-band bottom 0.39 eV above r²SCAN's, whose gap is 4.66 eV with the supercell's settings. Unless it is said below, a deep level stays put while those edges move, so its depth changes by that edge's shift.", "The level (+1/−1) takes more than one electron at once (negative U), and there the charge 0 lies 1.31 eV higher.", "At a charge of +1, it has 1 O at 1.01 Å. At a charge of −1, it has 1 B at 1.31 Å.", "With the Fermi level at the valence-band top, the formation energy is 3.23 eV at a charge of 0. By these runs that charge is never stable.", "H₂ is taken as no richer than at 1000 K and 1 bar, and all else is at 0 K. Steam and hydrogen's other gaseous compounds are counted only as solids at 0 K, so in a crystal that hydrogen reduces easily the true formation energy is higher. With the Fermi level less than 1.52 eV above the valence-band top, or less than 0.51 eV below the conduction-band bottom, its energy is below zero, so it would form until it had pushed the Fermi level back."]}, "run_times": {"this_property": ["Our DFT code, r²SCAN single point (32 atoms, 3×3×3 k-mesh): 8 s on 4 vCPUs (AMD EPYC).", "Our DFT code, HSE06 single point with band energies (32 atoms, 3×3×3 k-mesh, bands at 2 k-points): 2.4 min on 16 vCPUs (AMD EPYC).", "Our DFT code, r²SCAN single point with band energies (32 atoms, 54 k-points, bands at 4 k-points): 21 s on 4 vCPUs (Intel Xeon 6975P-C).", "Our DFT code, r²SCAN DFPT Γ-point phonons, permittivity and Born charges with their ground state (32 atoms, 3×3×3 k-mesh, further k-points of its own for the field's response): 65 s on 16 vCPUs (AMD EPYC).", "pydefect, finite-size charge corrections, 12 runs: 2 to 3 s each on 4 vCPUs (AMD EPYC), summing to 27 s.", "Its runs, timed or not, include those on the perfect crystal, and any on an element, but not those behind its hull of competing phases."]}}